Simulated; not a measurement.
{"formula": "C2H8N4O4S2", "space_group": "P-1", "property": "band gap", "method": {"name": "HSE06, without phonons or spin–orbit coupling, but for the values that name the coupling", "program": "dft", "known_error": "In our tests on crystals of molecules or rare-gas atoms, HSE06's gap was 2 to 4.6 eV narrower than our G₀W₀'s and 3.8 narrower than one measured band gap, though 0.3 above one edge of absorption."}, "notes": ["HSE06's band edges were sought on its k-mesh, at points where the ground state's bands lie at or near their edges, and where its own levels pointed to a narrower gap. So a place that symmetry doesn't fix is usually taken from those bands, and is only rough.", "Coordinates of k are in the reciprocal axes of the conventional cell."], "values": {"band_gap_eV": 4.01, "gap_type": "indirect", "valence_top_at": "Γ", "conduction_bottom_at": "zone-boundary point k = (0.5, 0.5, 0.5)", "least_direct_gap_eV": 4.22, "least_direct_gap_at": "near k = (0.51, 0.23, 0.41)", "band_gap_with_spin_orbit_eV": 4.01}, "structure": {"cell": {"a": 7.816, "b": 8.028, "c": 7.806, "alpha": 59.75, "beta": 66.17, "gamma": 88}, "sites": [["C", "2i", 0.0163, 0.0531, 0.2343], ["C", "2i", 0.2862, 0.2326, 0.2129], ["H", "2i", 0.0313, 0.7971, 0.2384], ["H", "2i", 0.0296, 0.3057, 0.2337], ["H", "2i", 0.2214, 0.8266, 0.7527], ["H", "2i", 0.2304, 0.0508, 0.7385], ["H", "2i", 0.2336, 0.9113, 0.2187], ["H", "2i", 0.2192, 0.4632, 0.2556], ["H", "2i", 0.4436, 0.4098, 0.232], ["H", "2i", 0.4652, 0.669, 0.345], ["O", "2i", 0.0314, 0.458, 0.7437], ["O", "2i", 0.3059, 0.5909, 0.7462], ["O", "2i", 0.3029, 0.3003, 0.7225], ["O", "2i", 0.3237, 0.6219, 0.4105], ["N", "2i", 0.0965, 0.9058, 0.2361], ["N", "2i", 0.1058, 0.2014, 0.2273], ["N", "2i", 0.1568, 0.9382, 0.7546], ["N", "2i", 0.3156, 0.3782, 0.2391], ["S", "2i", 0.2374, 0.4866, 0.6708], ["S", "2i", 0.4545, 0.1057, 0.1659]], "relaxed_in": "r²SCAN+rVV10", "starting_structure": "a measured one from the Crystallography Open Database"}, "ground_state": {"method": "r²SCAN+rVV10", "program": "dft", "energy_above_hull_meV_per_atom": 68, "band_gap_eV": 3.14, "magnetic_order": "none"}, "notes_on_the_results": {"notes": ["Spin–orbit coupling doesn't change the gap in r²SCAN on this structure, and so is taken not to change HSE06's.", "The remaining notes are on the crystal's structure and ground state.", "Its volume ends 6% smaller than in the measured structure from which it began. The calculation leaves out thermal and zero-point expansion."]}, "run_times": {"this_property": ["HSE06 single point with band energies (40 atoms, 3×3×3 k-mesh, bands at 8 k-points): 27 s on 16 vCPUs (AMD EPYC).", "r²SCAN single point, 2 runs (40 atoms): 7 s (3×3×3 k-mesh) and 14 s (5×5×5 k-mesh) on 16 vCPUs (AMD EPYC).", "r²SCAN single point with band energies, 3 runs (40 atoms, 3×3×3 k-mesh): from 8 s (bands at 30 k-points) to 12 s (bands at 44 k-points) on 16 vCPUs (AMD EPYC), summing to 32 s.", "r²SCAN+SOC single point with band energies (40 atoms, 3×3×3 k-mesh, with a search for the band edges over many further k-points): 20 s on 16 vCPUs (AMD EPYC).", "Together these used 27 vCPU-minutes.", "Of these, the runs added for a study of the band edges with spin–orbit coupling (methods run: r²SCAN, r²SCAN+SOC) used 19 vCPU-minutes.", "A calculation may also rest on runs that weren't added for it."]}}